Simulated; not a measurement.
{"series": "Ions by the loss of Cl from MMe2Cl, in the gas", "what_changes": "the central atom, M", "about": "These values are gathered from the members' own records, and the series may have further members that aren't given here. A pair of members is compared in the methods that have both. The methods disagree on it if two put it in opposite orders, each by more than any stated margin, and it's otherwise too close to tell if one is within that margin. Signs are counted likewise. A percentage is null where the mean size is within the margin. Agreement between methods doesn't show that they're right.", "quantities": [{"quantity": "the threshold at 0 K of dissociative attachment, with the electron on what is lost, in eV", "methods_and_checks": ["A threshold is the least energy that an electron has to bring for the parts at rest, with no barrier or resonance calculated, and a negative one means that the step gives out energy. Single points in PySCF, in a triple-zeta basis with diffuse functions (quadruple zeta for CCSD(T)), on ωB97X-D3(BJ) structures, with a shared spin–orbit shift and, unless the value is vertical, zero-point energy. A member may never have been made. Each ion has the lowest form that any start reached. Other isomers weren't searched for, and may lie lower. Thresholds of attachment aren't checked against measurements."], "members": [{"member": "e⁻ + BMe2Cl → BMe2 + Cl⁻", "ωB97M-V": 1.84, "PBE0-D3(BJ)": 1.76, "r²SCAN-D4": 1.65, "B2GP-PLYP-D3(BJ)": 1.77, "CCSD(T)": 1.81}, {"member": "e⁻ + AlMe2Cl → AlMe2 + Cl⁻", "ωB97M-V": 1.78, "PBE0-D3(BJ)": 1.63, "r²SCAN-D4": 1.63, "B2GP-PLYP-D3(BJ)": 1.72, "CCSD(T)": 1.76}, {"member": "e⁻ + GaMe2Cl → GaMe2 + Cl⁻", "ωB97M-V": 1.13, "PBE0-D3(BJ)": 1.14, "r²SCAN-D4": 1.12, "B2GP-PLYP-D3(BJ)": 1.19, "CCSD(T)": 1.21}, {"member": "e⁻ + InMe2Cl → InMe2 + Cl⁻", "ωB97M-V": 0.77, "PBE0-D3(BJ)": 0.76, "r²SCAN-D4": 0.72, "B2GP-PLYP-D3(BJ)": 0.79, "CCSD(T)": 0.8}, {"member": "e⁻ + SiMe2Cl → SiMe2 + Cl⁻", "ωB97M-V": 0.11, "PBE0-D3(BJ)": 0.45, "r²SCAN-D4": 0.54, "B2GP-PLYP-D3(BJ)": 0.31, "CCSD(T)": 0.2}, {"member": "e⁻ + GeMe2Cl → GeMe2 + Cl⁻", "note": "GeMe2 keeps 1 imaginary mode, of up to 65i cm⁻¹, which pushing the atoms that way didn't remove.", "ωB97M-V": -0.48, "PBE0-D3(BJ)": -0.26, "r²SCAN-D4": -0.21, "B2GP-PLYP-D3(BJ)": -0.36, "CCSD(T)": -0.43}], "agreement": {"margin": 0.05, "all methods": {"on_each_member's_sign": {"agree": 6, "disagree": 0}, "on_each_pair's_order": {"agree": 14, "disagree": 0, "too_close_to_tell": 1}}, "PBE0-D3(BJ) against ωB97M-V": {"on_each_member's_sign": {"agree": 6, "disagree": 0}, "on_each_pair's_order": {"agree": 15, "disagree": 0}, "mean_difference": 0.055, "mean_absolute_difference_as_percent_of_the_mean_size": 13.3, "mean_absolute_difference_in_changes_between_members_as_percent_of_their_mean_size": 19.9}, "r²SCAN-D4 against ωB97M-V": {"on_each_member's_sign": {"agree": 6, "disagree": 0}, "on_each_pair's_order": {"agree": 14, "disagree": 0, "too_close_to_tell": 1}, "mean_difference": 0.05, "mean_absolute_difference_as_percent_of_the_mean_size": 18.0, "mean_absolute_difference_in_changes_between_members_as_percent_of_their_mean_size": 25.9}, "B2GP-PLYP-D3(BJ) against ωB97M-V": {"on_each_member's_sign": {"agree": 6, "disagree": 0}, "on_each_pair's_order": {"agree": 14, "disagree": 0, "too_close_to_tell": 1}, "mean_difference": 0.045, "mean_absolute_difference_as_percent_of_the_mean_size": 8.7, "mean_absolute_difference_in_changes_between_members_as_percent_of_their_mean_size": 11.4}, "CCSD(T) against ωB97M-V": {"on_each_member's_sign": {"agree": 6, "disagree": 0}, "on_each_pair's_order": {"agree": 14, "disagree": 0, "too_close_to_tell": 1}, "mean_difference": 0.0333, "mean_absolute_difference_as_percent_of_the_mean_size": 4.9, "mean_absolute_difference_in_changes_between_members_as_percent_of_their_mean_size": 5.4}}}, {"quantity": "the threshold at 0 K of dissociative ionisation, in eV", "methods_and_checks": ["A threshold is the least energy that an electron has to bring for the parts at rest, with no barrier or resonance calculated, and a negative one means that the step gives out energy. Single points in PySCF, in a triple-zeta basis with diffuse functions (quadruple zeta for CCSD(T)), on ωB97X-D3(BJ) structures, with a shared spin–orbit shift and, unless the value is vertical, zero-point energy. A member may never have been made. Each ion has the lowest form that any start reached. Other isomers weren't searched for, and may lie lower. The check that follows covers only the members that are marked as within it. On 16 measured thresholds of dissociative ionisation (of halomethanes, three hydrides and three carbonyls), ωB97M-V is off by a mean of 0.25 eV (2.1%), which passes the limit of 3% that was set beforehand, as do its trends."], "members": [{"member": "e⁻ + BMe2Cl → BMe2⁺ + Cl + 2 e⁻", "ωB97M-V": 11.29, "PBE0-D3(BJ)": 11.35, "r²SCAN-D4": 11.33, "B2GP-PLYP-D3(BJ)": 11.28, "CCSD(T)": 11.4}, {"member": "e⁻ + AlMe2Cl → AlMe2⁺ + Cl + 2 e⁻", "ωB97M-V": 11.36, "PBE0-D3(BJ)": 11.35, "r²SCAN-D4": 11.46, "B2GP-PLYP-D3(BJ)": 11.33, "CCSD(T)": 11.45}, {"member": "e⁻ + GaMe2Cl → GaMe2⁺ + Cl + 2 e⁻", "ωB97M-V": 10.6, "PBE0-D3(BJ)": 10.57, "r²SCAN-D4": 10.69, "B2GP-PLYP-D3(BJ)": 10.57, "CCSD(T)": 10.69}, {"member": "e⁻ + InMe2Cl → InMe2⁺ + Cl + 2 e⁻", "ωB97M-V": 10.17, "PBE0-D3(BJ)": 10.09, "r²SCAN-D4": 10.19, "B2GP-PLYP-D3(BJ)": 10.08, "CCSD(T)": 10.17}, {"member": "e⁻ + SiMe2Cl → SiMe2⁺ + Cl + 2 e⁻", "ωB97M-V": 11.44, "PBE0-D3(BJ)": 11.54, "r²SCAN-D4": 11.59, "B2GP-PLYP-D3(BJ)": 11.45, "CCSD(T)": 11.57}, {"member": "e⁻ + GeMe2Cl → GeMe2⁺ + Cl + 2 e⁻", "ωB97M-V": 10.94, "PBE0-D3(BJ)": 10.99, "r²SCAN-D4": 11.09, "B2GP-PLYP-D3(BJ)": 10.95, "CCSD(T)": 11.05}], "agreement": {"margin": 0.05, "all methods": {"on_each_member's_sign": {"agree": 6, "disagree": 0}, "on_each_pair's_order": {"agree": 14, "disagree": 0, "too_close_to_tell": 1}}, "PBE0-D3(BJ) against ωB97M-V": {"on_each_member's_sign": {"agree": 6, "disagree": 0}, "on_each_pair's_order": {"agree": 14, "disagree": 0, "too_close_to_tell": 1}, "mean_difference": 0.015, "mean_absolute_difference_as_percent_of_the_mean_size": 0.5, "mean_absolute_difference_in_changes_between_members_as_percent_of_their_mean_size": 13.7}, "r²SCAN-D4 against ωB97M-V": {"on_each_member's_sign": {"agree": 6, "disagree": 0}, "on_each_pair's_order": {"agree": 15, "disagree": 0}, "mean_difference": 0.0917, "mean_absolute_difference_as_percent_of_the_mean_size": 0.8, "mean_absolute_difference_in_changes_between_members_as_percent_of_their_mean_size": 11.0}, "B2GP-PLYP-D3(BJ) against ωB97M-V": {"on_each_member's_sign": {"agree": 6, "disagree": 0}, "on_each_pair's_order": {"agree": 14, "disagree": 0, "too_close_to_tell": 1}, "mean_difference": -0.0233, "mean_absolute_difference_as_percent_of_the_mean_size": 0.3, "mean_absolute_difference_in_changes_between_members_as_percent_of_their_mean_size": 7.1}, "CCSD(T) against ωB97M-V": {"on_each_member's_sign": {"agree": 6, "disagree": 0}, "on_each_pair's_order": {"agree": 14, "disagree": 0, "too_close_to_tell": 1}, "mean_difference": 0.0883, "mean_absolute_difference_as_percent_of_the_mean_size": 0.8, "mean_absolute_difference_in_changes_between_members_as_percent_of_their_mean_size": 8.1}}}, {"quantity": "the threshold at 0 K of dissociative attachment, with the electron on what remains, in eV", "methods_and_checks": ["A threshold is the least energy that an electron has to bring for the parts at rest, with no barrier or resonance calculated, and a negative one means that the step gives out energy. Single points in PySCF, in a triple-zeta basis with diffuse functions (quadruple zeta for CCSD(T)), on ωB97X-D3(BJ) structures, with a shared spin–orbit shift and, unless the value is vertical, zero-point energy. A member may never have been made. Each ion has the lowest form that any start reached. Other isomers weren't searched for, and may lie lower. Thresholds of attachment aren't checked against measurements."], "members": [{"member": "e⁻ + BMe2Cl → BMe2⁻ + Cl", "ωB97M-V": 5.37, "PBE0-D3(BJ)": 5.39, "r²SCAN-D4": 5.37, "B2GP-PLYP-D3(BJ)": 5.33, "CCSD(T)": 5.17}, {"member": "e⁻ + AlMe2Cl → AlMe2⁻ + Cl", "ωB97M-V": 4.44, "PBE0-D3(BJ)": 4.38, "r²SCAN-D4": 4.48, "B2GP-PLYP-D3(BJ)": 4.42, "CCSD(T)": 4.29}, {"member": "e⁻ + GaMe2Cl → GaMe2⁻ + Cl", "ωB97M-V": 3.74, "PBE0-D3(BJ)": 3.78, "r²SCAN-D4": 3.8, "B2GP-PLYP-D3(BJ)": 3.77, "CCSD(T)": 3.68}, {"member": "e⁻ + InMe2Cl → InMe2⁻ + Cl", "ωB97M-V": 3.13, "PBE0-D3(BJ)": 3.12, "r²SCAN-D4": 3.13, "B2GP-PLYP-D3(BJ)": 3.06, "CCSD(T)": 3.0}, {"member": "e⁻ + SiMe2Cl → SiMe2⁻ + Cl", "ωB97M-V": 3.37, "PBE0-D3(BJ)": 3.42, "r²SCAN-D4": 3.45, "B2GP-PLYP-D3(BJ)": 3.4, "CCSD(T)": 3.27}, {"member": "e⁻ + GeMe2Cl → GeMe2⁻ + Cl", "ωB97M-V": 2.64, "PBE0-D3(BJ)": 2.68, "r²SCAN-D4": 2.67, "B2GP-PLYP-D3(BJ)": 2.65, "CCSD(T)": 2.55}], "agreement": {"margin": 0.05, "all methods": {"on_each_member's_sign": {"agree": 6, "disagree": 0}, "on_each_pair's_order": {"agree": 15, "disagree": 0}}, "PBE0-D3(BJ) against ωB97M-V": {"on_each_member's_sign": {"agree": 6, "disagree": 0}, "on_each_pair's_order": {"agree": 15, "disagree": 0}, "mean_difference": 0.0133, "mean_absolute_difference_as_percent_of_the_mean_size": 1.0, "mean_absolute_difference_in_changes_between_members_as_percent_of_their_mean_size": 4.0}, "r²SCAN-D4 against ωB97M-V": {"on_each_member's_sign": {"agree": 6, "disagree": 0}, "on_each_pair's_order": {"agree": 15, "disagree": 0}, "mean_difference": 0.035, "mean_absolute_difference_as_percent_of_the_mean_size": 0.9, "mean_absolute_difference_in_changes_between_members_as_percent_of_their_mean_size": 3.3}, "B2GP-PLYP-D3(BJ) against ωB97M-V": {"on_each_member's_sign": {"agree": 6, "disagree": 0}, "on_each_pair's_order": {"agree": 15, "disagree": 0}, "mean_difference": -0.01, "mean_absolute_difference_as_percent_of_the_mean_size": 0.9, "mean_absolute_difference_in_changes_between_members_as_percent_of_their_mean_size": 4.1}, "CCSD(T) against ωB97M-V": {"on_each_member's_sign": {"agree": 6, "disagree": 0}, "on_each_pair's_order": {"agree": 15, "disagree": 0}, "mean_difference": -0.122, "mean_absolute_difference_as_percent_of_the_mean_size": 3.2, "mean_absolute_difference_in_changes_between_members_as_percent_of_their_mean_size": 5.1}}}]}